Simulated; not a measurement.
{"formula": "LiTlHPO3", "space_group": "C2", "property": "refractive index and optical absorption", "method": {"name": "r²SCAN with spin–orbit coupling, by independent particles, with the shift that would give HSE06's gap without the coupling, and without excitons, local fields or phonons", "program": "dft", "known_error": "In our tests it missed 15 measured gaps of compounds of Tl, Pb or Bi by 0.4 eV on average, mostly too low, and eight refractive indices were 4% too high."}, "notes": ["Each transition is smeared by 0.1 eV, which limits how well an onset is placed.", "Local fields would lower the index and the absorption most for light polarised perpendicular to its layers. In our tests on four layered semiconductors, that index less the one within the layers was 0.2 to 0.6 too high, so a large birefringence may be half the real one, and a small one many times too small or of the wrong sign.", "The remaining notes are on the crystal's structure and ground state.", "The gap in r²SCAN+rVV10 is typically 20 to 30% too narrow, by our tests.", "With spin–orbit coupling a gap in r²SCAN+rVV10 is usually too narrow, so it needn't be nearer the real one than the gap without."], "structure": {"cell": {"a": 14.194, "b": 5.006, "c": 5.317, "beta": 90.73}, "sites": [["Li", "4c", 0.2483, 0, 0.1843], ["Tl", "4c", 0.0891, 0.0319, 0.7497], ["H", "4c", 0.0568, 0.6013, 0.2177], ["P", "4c", 0.1429, 0.4919, 0.3083], ["O", "4c", 0.1362, 0.1904, 0.268], ["O", "4c", 0.1494, 0.5633, 0.5871], ["O", "4c", 0.2202, 0.6218, 0.1512]], "relaxed_in": "r²SCAN+rVV10", "starting_structure": "a measured one from the Crystallography Open Database"}, "values": {"refractive_index_at_long_wavelengths": 1.87, "electronic_permittivity": 3.48, "refractive_index_at_589_nm": 1.91, "refractive_index_at_589_nm_by_polarisation": {"along b": 1.89, "at 11° from a": 1.91, "at 10° from c": 1.94}, "birefringence_at_long_wavelengths": 0.037, "birefringence_at_589_nm": 0.047, "abbe_number": 25, "onset_of_direct_absorption_at_1_per_μm_eV": 4.88, "onset_above_band_gap_eV": 0.14, "onset_of_direct_absorption_at_10_per_μm_eV": 4.92, "direct_absorption_at_589_nm_per_μm": 0, "efficiency_of_an_ideal_solar_cell_0.5_μm_thick_by_direct_absorption_percent": 0.0}, "ground_state": {"method": "r²SCAN+rVV10", "program": "dft", "energy_above_hull_meV_per_atom": 1, "magnetic_order": "none"}, "notes_on_the_results": {"notes": ["Every transition is moved up by 0.67 eV, which without the coupling would make the least direct gap 5.28 eV, as in HSE06. The coupling narrows r²SCAN's least direct gap by 0.40 eV, to 4.21 eV, which the shift makes 4.88 eV. It narrows r²SCAN's band gap by 0.40 eV, and the same change turns the 5.14 eV in HSE06 into 4.74 eV.", "Up to 12 eV, the mean ε₂, smoothed, has peaks of 3.8 at 5.4 eV, 4.2 at 6.6 eV and 2.4 at 10.5 eV.", "Without the coupling, by the same functional and shift, absorption would reach 1 per μm at 5.28 eV, which is 0.14 eV above its band gap of 5.14 eV; the index at 589 nm would be 1.89; the Abbe number would be 27.8; a film's efficiency would be 0.0%."]}, "run_times": {"this_property": ["r²SCAN single point, 2 runs (14 atoms): 11 s (60 k-points) and 19 s (192 k-points) on 4 vCPUs (AMD EPYC).", "r²SCAN single point with band energies, 2 runs (14 atoms, 60 k-points): 8 s (bands at 68 k-points) and 11 s (bands at 110 k-points) on 16 vCPUs (AMD EPYC).", "HSE06 single point with band energies (14 atoms, 36 k-points, bands at 9 k-points): 23 s on 16 vCPUs (AMD EPYC).", "r²SCAN+SOC single point with band energies (14 atoms, 60 k-points, with a search for the band edges over many further k-points): 18 s on 16 vCPUs (AMD EPYC).", "r²SCAN+SOC single point with independent-particle optics (14 atoms, 100 k-points, 2,700-point k-mesh for the optics, 84 empty bands): 45 min on 16 vCPUs (AMD EPYC).", "r²SCAN single point with independent-particle optics (14 atoms, 100 k-points, 2,700-point k-mesh for the optics, 42 empty bands): 2.9 min on 16 vCPUs (AMD EPYC).", "r²SCAN single point with independent-particle optics (14 atoms, 100 k-points, 42 empty bands): 4.6 min on 4 vCPUs (AMD EPYC).", "Together these used 13 vCPU-hours."]}}